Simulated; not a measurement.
{"formula": "Zr6Cu5Ga", "space_group": "Immm", "property": "electric field gradients and quadrupole couplings", "method": {"name": "r²SCAN", "program": "dft", "known_error": "In our tests on 74 crystals, none a known magnet or with a U, 83 quadrupole couplings lay typically 10% from the measured ones, but small ones can be far off, and in four salts with nearly degenerate d orbitals Fe's Mössbauer splittings were mostly 1.6 to 3 times too large."}, "notes": ["The gradients are for atoms at rest. Vzz is the tensor's principal value of largest size. A coupling is the size of eQVzz/h, for the isotope's tabulated quadrupole moment Q (Stone, IAEA, INDC(NDS)-0833, 2021). A site's number counts its element's sites in the structure's order.", "The gradients are those of the magnetic state, whose order, uneven filling of the orbitals or slight distortion can give a site a gradient or an asymmetry that the structure's symmetry forbids. Where it makes a site's atoms differ, the largest is given. An NQR line leaves out the hyperfine field of that order, which would split it."], "caution": "Some of these results are doubtful; see the notes after them.", "values": {"sites": {"Zr1": {"Vzz_1e21_V_per_m2": 1.08, "asymmetry": 0.25, "isotope": "91Zr", "quadrupole_coupling_size_MHz": 4.61, "highest_NQR_line_MHz": 1.37}, "Zr2": {"Vzz_1e21_V_per_m2": 0.77, "asymmetry": 0.27, "isotope": "91Zr", "quadrupole_coupling_size_MHz": 3.28, "highest_NQR_line_MHz": 0.971}, "Cu1": {"Vzz_1e21_V_per_m2": -0.55, "asymmetry": 0.4, "Vzz_axis": "along c", "isotope": "63Cu", "quadrupole_coupling_size_MHz": 2.91, "highest_NQR_line_MHz": 1.49}, "Cu2": {"Vzz_1e21_V_per_m2": 0.08, "asymmetry": 0.8, "Vzz_axis": "along c", "isotope": "63Cu", "quadrupole_coupling_size_MHz": 0.41, "highest_NQR_line_MHz": 0.225}, "Cu3": {"Vzz_1e21_V_per_m2": -0.26, "asymmetry": 0.85, "Vzz_axis": "along b", "isotope": "63Cu", "quadrupole_coupling_size_MHz": 1.4, "highest_NQR_line_MHz": 0.78}, "Ga": {"Vzz_1e21_V_per_m2": -0.89, "asymmetry": 0.29, "isotope": "69Ga", "quadrupole_coupling_size_MHz": 3.7, "highest_NQR_line_MHz": 1.88}}}, "structure": {"cell": {"a": 4.628, "b": 6.576, "c": 13.893}, "sites": [["Zr", "4g", 0, 0.2445, 0], ["Zr", "8l", 0, 0.2528, 0.3304], ["Cu", "2b", 0, 0.5, 0.5], ["Cu", "4i", 0, 0, 0.1642], ["Cu", "4j", 0.5, 0, 0.3362], ["Ga", "2c", 0.5, 0.5, 0]], "relaxed_in": "r²SCAN", "starting_structure": "a calculated one from the Alexandria database"}, "ground_state": {"method": "r²SCAN", "program": "dft", "energy_above_hull_meV_per_atom": 75, "magnetic_order": "ferromagnetic"}, "notes_on_the_results": {"notes": ["At Cu1, a coarser mesh of k-points changes the gradient by 6%.", "At Cu2, a coarser mesh of k-points changes the gradient by 48%.", "At Cu3, a coarser mesh of k-points changes the gradient by 12%.", "By Löwdin's projections, Cu1's d orbitals hold 9.66 electrons, and dxy + dx²−y² − (dxz + dyz)/2 − dz² is +0.01, with z along the axis of Vzz; Cu2's d orbitals hold 9.64 electrons, and dxy + dx²−y² − (dxz + dyz)/2 − dz² is 0.00, with z along the axis of Vzz; Cu3's d orbitals hold 9.66 electrons, and dxy + dx²−y² − (dxz + dyz)/2 − dz² is +0.01, with z along the axis of Vzz. These counts move charge from anions to cations, so they compare only between sites with like neighbours, and to about 0.03 electron. A positive imbalance makes Vzz more positive, but uneven p orbitals, which aren't counted, often outweigh it.", "At Zr1, Zr2 and Ga, a coarser mesh of k-points may change the gradient by up to a quarter, or by 0.04 × 10²¹ V/m² where it is small.", "Where the asymmetry is near 1, Vzz's sign and axis say little.", "The remaining notes are on the crystal's structure and ground state.", "DFT often gives a metal weak moments that the real one lacks, so this one's may not be real."]}, "run_times": {"this_property": ["r²SCAN single point with electric field gradients, 2 runs (12 atoms, spin-polarised): 39 s (432 k-points) and 52 s (960 k-points) on 16 vCPUs (AMD EPYC).", "r²SCAN single point (12 atoms, 432 k-points, spin-polarised): 49 s on 16 vCPUs (AMD EPYC).", "Together these used 37 vCPU-minutes."]}}